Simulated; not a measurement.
{"material": "TaB₂ on Cd₂SeTe(001)", "family": "semiconductors under one contact", "design": {"semiconductor": "Cd2SeTe", "face": "(001)", "contact": "TaB2"}, "name": "TaB₂ on Cd₂SeTe(001)", "semiconductor": "Cd2SeTe", "semiconductor_face": "(001)", "contact": "TaB2", "contact_structure": "AlB₂ type", "contact_space_group": "P6/mmm", "spin": "none, so any magnetic order is left out", "terminating_element": null, "segregated_element": null, "method": "Periodic cells of alternating semiconductor and contact, each with two interfaces and its own orientation of the contact, which takes the strain. The learned potential PET-MAD chose each cell's endings and arrangement. Our DFT code then relaxed all but the semiconductor's middle in r²SCAN (PAW, 480 eV). A barrier joins r²SCAN's Fermi level to the bulk's HSE06 band edges through the electrostatic potential in that middle, with spin–orbit coupling in the valence edge. It and the interface energy are means of the cell's two interfaces. The interface energy is against the bulk semiconductor and the strained contact, whose strain energy is the learned potential's, at the chemical potentials given, which are in the middle of any range that is left free, and against the pure element for any added atoms. That with no reservoir has each cell at the potentials that favour it least, of those that the two crystals allow with the difference between the two mixed elements held as given. A relaxation has settled once its forces are under 0.12 eV/Å and the next step promises under 0.03 eV, or once they are under 0.35 eV/Å and two steps have gained under 0.03 eV.", "check_against_measurements": {"summary": "The calculated electron barriers were compared with 84 published values, for cleanly laid metals and a few silicides on 16 semiconductors, and their difference between two semiconductors under one contact was 0.42 eV off (root mean square), or 0.38 eV without two partly finished cases. Diamond, SiC, GaN and ZnO were then set aside, as their barriers had been 0.6 to 1.2 eV off in separate checks of changing the contact, and on the other eleven it was 0.30 eV off, against 0.58 eV for predicting none, with barriers that were 0.16 eV too low on average, and nearly 0.4 eV on ZnS, ZnTe and CdTe. The difference between two contacts on one III–V crystal was worse than predicting none, and so was that between two nitrides or other such compounds on Si or Ge. On Ge, counting a later comparison, six of the seven contacts that were calculated under 0.35 eV measure 0.49 to 0.60. The ordered alloys, InAs, GaSb, AlSb, AlP, BP, BAs, BeTe, CdSe, the polar faces of CdS, compound contacts on any of these but Si and Ge, hole barriers, interface energies and the effect of changing the face are unchecked.", "properties": {"electron barrier": {"bar": "missed, with an error in a change of 0.42 eV, against a bar of 0.40 and 1.50 for predicting no change, once two partly finished cases are counted", "least_change_taken_as_resolved": "0.45 eV"}}, "failed": {"a barrier's change between two contacts on one III–V crystal": "an error in a change of 0.22 eV, against a bar of 0.40 and 0.17 for predicting no change", "a barrier's change between two nitrides or other such compounds on Si or Ge": "an error in a change of 0.36 eV, against a bar of 0.40 and 0.26 for predicting no change"}}, "notes": ["with one cell, the barrier is that of the arrangement found, and another search could give a different one", "every interface is clean and at 0 K; the search lets the outer 3 to 4 Å of each crystal mix, which for a reactive metal can take up most or all of the contact, as that may be only 11 Å thick", "the search is short and can miss the lowest arrangement, and the barriers have no image lowering or band bending", "the k-mesh is shifted to leave out the zone's centre, so states at a band's very edge aren't sampled; a negative barrier means that the Fermi level lies in the band, and its size is rough", "VASP supplied the band edges' small steps from the k-mesh to the true extrema, and the spin–orbit shift", "the two mixed elements' chemical potentials differ as the energies of formation of CdSe and CdTe do, or as nearly as the contact allows", "Cd₂SeTe is an ordered crystal, which stands for the alloy with equal parts", "a parent compound's calculated gap is 0.2 to 0.4 eV too narrow, so this crystal's is probably narrower than the real alloy's"], "caution": "Some of these results are doubtful; see the notes after them.", "electron_barrier_eV": -0.15, "hole_barrier_eV": 1.24, "hse06_band_gap_eV": 1.1, "interface_energy_J_per_m2": 1.14, "interface_energy_with_no_reservoir_J_per_m2": 2.5, "values_are": "means over the cells", "cells_without_a_result": 0, "barrier_standard_error_eV": 0.43, "barrier_standard_error_is": "from the difference between a cell's two interfaces", "chemical_potentials_against_the_elements_eV": {"Cd": -0.55, "Se": -0.95, "Te": -0.55, "Ta": -1.02, "B": -0.51}, "cells": [{"contact_face": "(10-10)", "contact_strains_percent": [3.0, -3.8], "area_angstrom2": 40.5, "formula": "B40Cd18Se12Ta24Te11", "electron_barrier_eV": -0.15, "hole_barrier_eV": 1.24, "interface_energy_J_per_m2": 1.14, "rough_electron_barriers_at_the_semiconductors_upper_and_lower_faces_from_the_field_in_its_middle_eV": [-0.58, 0.28], "k_mesh": [4, 4, 1], "largest_force_eV_per_angstrom": 0.054, "relaxation_settled": true, "thickest_mixed_layer_angstrom": 0.0, "contact_atoms": 64, "contact_atoms_over_3.6_angstrom_from_the_semiconductors": 48, "structure_from_the_learned_potential": {"lattice_angstrom": [[4.5, 4.501, 0.0], [-4.5, 4.501, 0.0], [1.197, 0.231, 46.737]], "species": ["Ta", "Ta", "Ta", "Ta", "B", "B", "B", "B", "B", "B", "B", "B", "Ta", "Ta", "Ta", "Ta", "Se", "Te", "Se", "Cd", "Cd", "Te", "Te", "Cd", "Cd", "Se", "Se", "Cd", "Cd", "Te", "Te", "Cd", "Cd", "Se", "Se", "Cd", "Cd", "Te", "Te", "Cd", "Cd", "Se", "Se", "Cd", "Cd", "Te", "Te", "Cd", "Cd", "Se", "Se", "Cd", "Cd", "Te", "Se", "Te", "Se", "Ta", "Ta", "Ta", "Ta", "B", "B", "B", "B", "B", "B", "B", "B", "Ta", "Ta", "Ta", "Ta", "B", "B", "B", "B", "B", "B", "B", "B", "Ta", "Ta", "Ta", "Ta", "B", "B", "B", "B", "B", "B", "B", "B", "Ta", "Ta", "Ta", "Ta", "B", "B", "B", "B", "B", "B", "B", "B"], "cartesian_positions_angstrom": [[-0.018, 4.534, -18.924], [2.239, 2.275, -18.922], [0.005, 0.043, -18.906], [-2.25, 2.298, -18.906], [2.247, 4.539, -18.047], [-0.012, 2.287, -18.036], [-0.003, 6.79, -17.988], [-2.256, 4.537, -17.974], [1.111, 3.408, -17.216], [-1.126, 1.171, -17.177], [-1.123, 5.672, -17.07], [-3.386, 3.406, -17.057], [1.143, 5.606, -16.308], [3.321, 3.439, -16.306], [1.114, 1.187, -16.238], [-1.096, 3.421, -16.232], [1.16, 3.405, -14.633], [3.325, 5.619, -14.398], [-2.267, 4.575, -14.086], [0.348, 7.053, -13.847], [-2.329, 6.352, -11.892], [0.228, 6.746, -10.99], [-0.344, 2.256, -10.985], [-0.003, 0.058, -9.284], [0.055, 4.409, -9.267], [2.263, 4.491, -7.79], [-2.244, 4.51, -7.823], [-2.25, 6.751, -6.324], [2.25, 6.751, -6.324], [0.0, 6.751, -4.631], [0.0, 2.25, -4.631], [0.0, 0.0, -2.94], [0.0, 4.501, -2.94], [2.25, 4.501, -1.47], [-2.25, 4.501, -1.47], [-2.25, 6.751, 0.0], [2.25, 6.751, 0.0], [0.0, 6.751, 1.693], [0.0, 2.25, 1.693], [0.0, 0.0, 3.384], [0.0, 4.501, 3.384], [2.25, 4.501, 4.854], [-2.25, 4.501, 4.854], [-2.25, 6.751, 6.324], [2.25, 6.751, 6.324], [0.005, 6.769, 8.036], [0.002, 2.224, 8.055], [0.004, 4.512, 9.652], [-4.392, 4.48, 9.734], [2.268, 4.45, 11.152], [-2.169, 4.512, 11.302], [-2.098, 2.166, 12.572], [1.966, 2.288, 12.695], [0.001, 1.382, 14.657], [2.398, 3.68, 15.013], [1.182, 7.014, 15.238], [-1.057, 4.785, 15.432], [-1.073, 2.566, 17.067], [1.16, 4.776, 17.069], [-3.258, 4.746, 17.08], [-1.053, 6.99, 17.08], [3.451, 4.776, 17.882], [1.188, 2.512, 17.894], [1.191, 7.016, 17.998], [-1.054, 4.768, 18.028], [0.067, 1.391, 18.792], [2.317, 3.644, 18.795], [-2.183, 3.643, 18.864], [0.067, 5.889, 18.869], [2.322, 5.888, 19.716], [0.062, 8.146, 19.718], [0.073, 3.636, 19.73], [-2.188, 5.898, 19.731], [2.318, 3.644, 20.626], [0.068, 5.893, 20.653], [0.066, 1.39, 20.626], [-2.184, 3.642, 20.652], [1.191, 2.517, 21.54], [-1.059, 4.768, 21.545], [3.442, 4.768, 21.537], [1.191, 7.018, 21.544], [-3.312, 4.77, 22.43], [-1.056, 2.514, 22.429], [-1.06, 7.022, 22.43], [1.196, 4.765, 22.43], [1.192, 2.517, 23.326], [-1.059, 4.768, 23.327], [3.442, 4.768, 23.326], [1.192, 7.018, 23.328], [0.066, 1.393, 24.224], [-2.184, 3.643, 24.226], [2.317, 3.643, 24.224], [0.066, 5.894, 24.225], [0.07, 8.142, 25.118], [2.315, 5.897, 25.118], [-2.181, 5.89, 25.116], [0.063, 3.646, 25.116], [0.067, 1.394, 26.008], [-2.183, 3.644, 26.017], [2.316, 3.643, 26.006], [0.066, 5.893, 26.012], [3.442, 4.77, 26.9], [1.192, 7.021, 26.925], [1.189, 2.518, 26.899], [-1.06, 4.768, 26.926]]}, "structure_relaxed_in_r2scan": {"lattice_angstrom": [[4.5, 4.501, 0.0], [-4.5, 4.501, 0.0], [1.183, 0.243, 46.762]], "species": ["Ta", "Ta", "Ta", "Ta", "B", "B", "B", "B", "B", "B", "B", "B", "Ta", "Ta", "Ta", "Ta", "Se", "Te", "Se", "Cd", "Cd", "Te", "Te", "Cd", "Cd", "Se", "Se", "Cd", "Cd", "Te", "Te", "Cd", "Cd", "Se", "Se", "Cd", "Cd", "Te", "Te", "Cd", "Cd", "Se", "Se", "Cd", "Cd", "Te", "Te", "Cd", "Cd", "Se", "Se", "Cd", "Cd", "Te", "Se", "Te", "Se", "Ta", "Ta", "Ta", "Ta", "B", "B", "B", "B", "B", "B", "B", "B", "Ta", "Ta", "Ta", "Ta", "B", "B", "B", "B", "B", "B", "B", "B", "Ta", "Ta", "Ta", "Ta", "B", "B", "B", "B", "B", "B", "B", "B", "Ta", "Ta", "Ta", "Ta", "B", "B", "B", "B", "B", "B", "B", "B"], "cartesian_positions_angstrom": [[-0.004, 4.534, -18.96], [2.259, 2.267, -18.958], [0.016, 0.039, -18.946], [-2.234, 2.285, -18.946], [2.262, 4.534, -18.045], [0.002, 2.281, -18.058], [0.009, 6.778, -17.974], [-2.24, 4.529, -17.944], [1.124, 3.4, -17.247], [-1.11, 1.164, -17.205], [-1.112, 5.661, -17.079], [-3.368, 3.393, -17.076], [1.153, 5.602, -16.291], [3.346, 3.429, -16.294], [1.112, 1.193, -16.235], [-1.069, 3.394, -16.23], [1.209, 3.376, -14.612], [3.308, 5.603, -14.341], [-2.241, 4.58, -14.085], [0.342, 7.038, -13.84], [-2.403, 6.449, -12.003], [0.135, 6.753, -10.968], [-0.373, 2.256, -10.916], [0.005, 0.051, -9.257], [0.048, 4.427, -9.245], [2.262, 4.494, -7.756], [-2.242, 4.51, -7.78], [-2.25, 6.751, -6.324], [2.25, 6.751, -6.324], [0.0, 6.751, -4.631], [0.0, 2.25, -4.631], [0.0, 0.0, -2.94], [0.0, 4.501, -2.94], [2.25, 4.501, -1.47], [-2.25, 4.501, -1.47], [-2.25, 6.751, 0.0], [2.25, 6.751, 0.0], [0.0, 6.751, 1.693], [0.0, 2.25, 1.693], [0.0, 0.0, 3.384], [0.0, 4.501, 3.384], [2.25, 4.501, 4.854], [-2.25, 4.501, 4.854], [-2.25, 6.751, 6.324], [2.25, 6.751, 6.324], [0.007, 6.741, 8.028], [0.0, 2.196, 8.04], [-0.016, 4.476, 9.672], [-4.415, 4.454, 9.755], [2.245, 4.405, 11.144], [-2.18, 4.487, 11.289], [-2.086, 2.14, 12.586], [1.997, 2.269, 12.734], [-0.011, 1.402, 14.549], [2.406, 3.682, 15.033], [1.175, 7.025, 15.207], [-1.064, 4.799, 15.402], [-1.062, 2.56, 17.0], [1.162, 4.781, 17.032], [-3.274, 4.77, 17.028], [-1.052, 7.008, 17.05], [3.451, 4.793, 17.883], [1.185, 2.521, 17.896], [1.191, 7.029, 17.992], [-1.056, 4.773, 18.028], [0.066, 1.402, 18.752], [2.318, 3.659, 18.759], [-2.186, 3.656, 18.824], [0.069, 5.895, 18.843], [2.318, 5.901, 19.731], [0.065, 8.154, 19.736], [0.067, 3.643, 19.754], [-2.183, 5.908, 19.756], [2.322, 3.655, 20.616], [0.071, 5.903, 20.636], [0.063, 1.399, 20.615], [-2.186, 3.65, 20.635], [1.192, 2.527, 21.531], [-1.058, 4.775, 21.542], [3.444, 4.776, 21.531], [1.192, 7.025, 21.541], [-3.31, 4.784, 22.421], [-1.055, 2.518, 22.42], [-1.059, 7.029, 22.423], [1.191, 4.775, 22.422], [1.19, 2.524, 23.317], [-1.058, 4.778, 23.309], [3.444, 4.778, 23.316], [1.19, 7.026, 23.31], [0.066, 1.399, 24.242], [-2.186, 3.647, 24.239], [2.318, 3.651, 24.242], [0.068, 5.903, 24.239], [0.068, 8.15, 25.134], [2.316, 5.901, 25.135], [-2.178, 5.899, 25.126], [0.064, 3.652, 25.126], [0.07, 1.402, 26.009], [-2.181, 3.653, 26.021], [2.316, 3.646, 26.011], [0.066, 5.896, 26.02], [3.445, 4.776, 26.916], [1.193, 7.025, 26.935], [1.187, 2.52, 26.905], [-1.061, 4.775, 26.943]]}}], "notes_on_the_results": {"notes": ["in cell 1 the two interfaces together are rich in the semiconductor's anions, as the search could choose among a face's endings and add atoms; a real contact with fewer to draw on could have another barrier", "at electron barriers under 0.14 eV the Fermi level is inside r²SCAN's own conduction band, whose electrons may hold the barrier up", "the search could add or remove atoms at the chemical potentials given, as if from a reservoir, and the interface energy includes what that gained; had the two crystals been their only source, with pure elements left over or the alloy's proportions shifted, the same cells would give 2.50 J/m², or less if those elements reacted in turn", "along (001) this ordered alloy is a stack of pure planes, and the search tried only three of each face's four endings, so which parent compound's layer meets the contact, and a surplus of up to a plane, may come from that limit or from only a slight preference"]}, "run_times": ["structure search with the learned potential PET-MAD, 2 runs (86 to 105 atoms): 391 to 460 s each on 16 vCPUs (AMD EPYC).", "r²SCAN relaxation in our DFT code (105 atoms): 158 s on 16 vCPUs (Intel Xeon).", "r²SCAN single point in our DFT code (105 atoms): 362 s on 16 vCPUs (AMD EPYC)."]}